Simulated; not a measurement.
{"formula": "(C8H14N2)Br2", "space_group": "P-1", "property": "effective masses", "method": {"name": "r²SCAN+rVV10 without spin–orbit coupling or phonons, as the bare bands' conductivity masses, averaged over each edge's carriers at 300 K", "program": "The DFT code and BoltzTraP2 26.3.1"}, "notes": ["A carrier's mass is the harmonic mean over directions.", "The distance to the next band is the least at one k-point, among the states within 0.1 eV of the edge.", "Coordinates of k are in the reciprocal axes of the conventional cell.", "The remaining notes are on the crystal's structure and ground state.", "In a crystal of molecules, the gap in r²SCAN+rVV10 was typically 35 to 45% narrower than by G₀W₀ in our tests."], "caution": "Some of these results are doubtful; see the notes after them.", "values": {"electron_mass_mₑ": 2.7, "electron_masses_by_direction_mₑ": {"at 2° from a": 1.0, "normal to the ab plane": 9.5, "at 8° from b": 37}, "electron_density_of_states_mass_mₑ": 6.2, "effective_density_of_conduction_states_at_300_K_per_cm3": 3.9e+20, "conduction_bottom_at": "zone-boundary point k = (0, 0.5, 0)", "distance_to_the_next_conduction_band_eV": 0.38, "hole_mass_mₑ": 4.9, "hole_masses_by_direction_mₑ": {"at 6° from a": 2.8, "at 22° from [011]": 6.7, "at 10° from [01−1]": 10}, "hole_density_of_states_mass_mₑ": 7.6, "effective_density_of_valence_states_at_300_K_per_cm3": 5.3e+20, "valence_top_at": "zone-boundary point k = (0, 0, 0.5)", "distance_to_the_next_valence_band_eV": 0.0}, "structure": {"cell": {"a": 4.304, "b": 5.945, "c": 10.347, "alpha": 101.61, "beta": 100.13, "gamma": 96.54}, "sites": [["C", "2i", 0.039, 0.2371, 0.0553], ["C", "2i", 0.1193, 0.9189, 0.8848], ["C", "2i", 0.1573, 0.1566, 0.9409], ["C", "2i", 0.2499, 0.8344, 0.7617], ["H", "2i", 0.0863, 0.0274, 0.3635], ["H", "2i", 0.0733, 0.4218, 0.1003], ["H", "2i", 0.1195, 0.791, 0.5518], ["H", "2i", 0.1688, 0.3175, 0.3798], ["H", "2i", 0.2824, 0.278, 0.8946], ["H", "2i", 0.3117, 0.6603, 0.7563], ["H", "2i", 0.4585, 0.9547, 0.7593], ["N", "2i", -0.0121, 0.1788, 0.3651], ["Br", "2i", 0.3658, 0.7027, 0.3707]], "relaxed_in": "r²SCAN+rVV10", "starting_structure": "a measured one from the Crystallography Open Database"}, "ground_state": {"method": "r²SCAN+rVV10", "program": "dft", "energy_above_hull_meV_per_atom": 109, "magnetic_order": "none"}, "notes_on_the_results": {"notes": ["The conduction band comes within 0.02 eV of its bottom at the zone-boundary point k = (0, 0, 0.5) too.", "The remaining notes are on the crystal's structure and ground state.", "Its volume ends 5% smaller than in the measured structure from which it began. The calculation leaves out thermal and zero-point expansion."], "on_the_method": {"known_error": "We have no test on crystals of molecules or on bands as narrow as its holes', whose masses depend strongly on the functional, and whose real carriers often hop as small polarons."}}, "run_times": {"this_property": ["r²SCAN+rVV10 single point with band energies, 6 runs (26 atoms, 40 k-points): from 4 s (bands at 1 k-point) to 14 s (bands at 298 k-points) on 16 vCPUs (AMD EPYC), summing to 55 s.", "BoltzTraP2, band interpolation and Boltzmann transport (26 atoms, 6 bands, 655 irreducible k-points): 11 s on 4 vCPUs (AMD EPYC).", "Together these used 15 vCPU-minutes."]}}